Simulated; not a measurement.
{"title": "Later ligand exchange, on Si(100)-(2×1), with one OH and one H on each dimer, and every OH on the same side of the row: first AlMe₂(OiPr) monomer binds at O–H and loses Me as CH₄; and in this step the grafted group loses Me as CH₄ to another O–H", "sort": "later ligand exchange", "process": "Steps of this sort occur in a precursor's half-cycle of atomic layer deposition. These molecules and this surface are one of many combinations that were calculated for comparison, and need not be a working process.", "equation": "O–H* + O–AlMe(OiPr)* → (O)₂Al(OiPr)* + CH₄", "notation": "A star marks what is bound to the surface. The atoms before a grafted atom count the surface's hydrogens that its ligands have taken, and it may be bonded to more. Me is methyl and OiPr is isopropoxo.", "surface": "Si(100)-(2×1), with one OH and one H on each dimer, and every OH on the same side of the row, carrying the product of O–H* + AlMe₂(OiPr) → O–AlMe(OiPr)* + CH₄. Its Al atom is bonded to one O and one OH of the face's own", "molecules": ["AlMe₂(OiPr), isopropoxodimethylaluminium (DMAI)", "CH₄, methane"], "series": [{"series": "on several surfaces: first AlMe₂(OiPr) monomer binds at X–H and loses Me as CH₄; and in this step the grafted group loses Me as CH₄ to another X–H", "what_changes": "the surface", "here": "Si(100)-(2×1), with one OH and one H on each dimer, and every OH on the same side of the row"}, {"series": "on Si(100)-(2×1), with one OH and one H on each dimer, and every OH on the same side of the row: first a precursor of Al binds at O–H and loses Me as CH₄; and in this step the grafted group loses Me as CH₄ to another O–H", "what_changes": "the rest of the precursor", "here": "AlMe₂(OiPr) monomer"}, {"series": "on Si(100)-(2×1), with one OH and one H on each dimer, and every OH on the same side of the row: AlMe₂(OiPr) monomer loses one Me after another, the first as it arrives from the gas", "what_changes": "the number of ligands already lost", "here": 1}], "method": {"slab": "The slab was cut from the bulk crystal, with 7 atomic layers and an H-capped back. The lowest 2 layers and their H are held. The best arrangements from annealing with the learned potential PET-MAD-S were at most 0.01 eV lower in DFT. The cell has r²SCAN+rVV10's own lattice constants. For this record DFT relaxed all but the 32 held atoms of the slab's 99 (AlSi₅₆C₄H₃₃O₅), in a periodic cell of 10.87 by 10.87 Å at 90° (1.18 nm²) that is 27.5 Å high. Any DFT that went into making the slab beforehand, as for its lattice constants, was done in our DFT code, another plane-wave PAW code.", "dft": "Plane-wave PAW DFT in VASP 6.6.1, with a cutoff of 500 eV, a 2×2 mesh of k-points shifted from Γ by 0.5 and 0.5 of a step, Gaussian smearing of 0.01 eV and a dipole correction. Each gas is one molecule in a box, at the same cutoff. The PAW datasets are VASP's Al, C_GW_new, H_GW, O_GW_new and Si, whose projectors are applied in real space on slabs. Structures were converged on r²SCAN+rVV10's own forces, to 0.03 eV/Å unless a doubt says otherwise, by our optimiser, in which a learned potential only chooses the next point. Each energy is then a single point from a fresh start, with its total moment held at a whole number. Where a closed shell on a slab had orbitals that polarise easily, or a narrow gap, a start with opposed moments was tried too, and a triplet if that won, if the gap was narrow or, in r²SCAN+rVV10, if one atom had filled and empty levels close together. A molecule with a small gap was tried at other total moments. Other methods began from r²SCAN+rVV10's moments, and on a slab kept an open shell's total. The lowest state is given, and that search can miss a lower one. The values in HSE06-D3(BJ), rev-vdW-DF2 and RPBE are such single points on r²SCAN+rVV10's structures, and not those methods' own minima or saddles. RPBE has no dispersion term, so can put a state that dispersion binds, as it does a large adsorbed molecule, far too high. Short launches in RPBE start each run, seed its spins, and print the charges of r²SCAN+rVV10's orbitals, which they then hold still. Their energies and forces, of which VASP can warn, aren't used.", "search": "Paths were searched with the potential PET-MAD (PET-MAD-S 1.6, learned from r²SCAN without spin), with D3(BJ) added. From 1 choice of reacting atoms it relaxed 214 poses with the bonds half made, tried to climb from 26 of them to saddles, and drove the bonds from 20 other starts, and found 43 paths, repeats included. A second learned potential made 154 further searches for saddles. 7 of the lowest paths were then tried in DFT. The record gives one that runs downhill from the gas if there is one, and otherwise the lowest, preferring those without side reactions. Each saddle has a negative curvature in DFT, and was followed down on both sides. A lower path, or another reaction altogether, may exist.", "clusters": "A value “on a cluster” is the slab's in HSE06-D3(BJ), plus the named method's less HSE06-D3(BJ)'s on CH9AlO3Si, which is cut from each structure around the reacting atoms, with H on its 5 cut bonds. A gas is its own cluster. Those runs are PySCF's, all-electron and scalar-relativistic (X2C), with density fitting and no counterpoise correction. The functionals are in x2c-TZVPPall with added diffuse functions, and the VV10 and rVV10 terms are evaluated on densities that were converged without them. CCSD(T) is on restricted Hartree–Fock orbitals in x2c-TZVPPall, with a frozen core, and without the empty natural orbitals that MP2 and HSE06 hardly fill. MP2 adds those orbitals and the step to x2c-QZVPPall with diffuse functions, without extrapolating. Whatever the cluster leaves out, such as most of a molecule's binding by dispersion, stays the hybrid's. As a test of the cut, the change from r²SCAN+rVV10 to HSE06-D3(BJ) in the barrier differs by 0.00 eV between cluster and slab, or 0% of that value. In six other cases, ωB97M-V's values on a cluster lay a mean 0.07 eV (6%) from its values on the whole slab in our DFT code, mostly binding more, and 0.19 eV (25%) for one adsorption.", "zero_point_terms": "They are harmonic, from the vibrations of 10 atoms at and around the reacting bonds, with all the others held. Each is for r²SCAN+rVV10's own states, and needn't suit a method whose value is between others. DFT's are from central differences of 0.03 Å, which soften the turning of an X–H, so that a free H₂'s or HF's reads up to about 200i cm⁻¹. "}, "known_errors": ["This sort of step missed our check against measurements. Against 4 measured apparent activation energies, of silanes with silica's OH and of water with Al–CH₃, with zero-point terms added, r²SCAN+rVV10 was off by 0.27 eV on average (31% of their mean size), and too low in 2. On the same structures the error was 0.26 eV (30%) in HSE06-D3(BJ), 0.28 eV (33%) in rev-vdW-DF2, 0.48 eV (56%) in RPBE. Of 5 differences over 0.3 eV between those cases, r²SCAN+rVV10 had the right sign in 3, and was off by 0.45 eV (55%) on average. One reference was measured in supercritical CO₂, and one is our slope through two measured rates. No barrier of a metal precursor, or on a nitride, was checked. As a rough test of energies, one molecule's ligand exchanges in r²SCAN+rVV10 released this share of a whole cycle's measured heat, which includes the film's condensation: 72% for Al₂O₃. These checks, and any counts of repeated searches, are from calculations in our DFT code, another code. On our DFT code's structures for 81 cases, VASP's barriers and energies differed from that code's by a mean 0.016 eV in r²SCAN+rVV10 (1.4% of their mean size), by 0.009 eV or less in HSE06-D3(BJ) and RPBE (under 1%), and by 0.031 eV in rev-vdW-DF2 (3%). In the 38 quickest of 64 cases that were repeated whole, r²SCAN+rVV10's values differed by a median 0.013 eV (1%). But three of those searches ended with another path or site, and had values up to fourfold, or 1.5 eV, apart.", "In 97 random steps of this kind, searched with one potential, a second search with twice the tries found a path more than 0.1 eV lower, or one with no barrier, in 16, where barriers averaged 0.9 eV. Three slower ones hadn't ended, and neither search can find a mechanism that wasn't among its routes.", "In our DFT code, a finer k-mesh moved barriers and reaction energies by under 0.01 eV on average (under 1%), and by 0.17 eV at most.", "Energies are electronic ones, extrapolated to no smearing, with no zero-point, thermal or entropy terms and no spin–orbit coupling. They hold for this slab and coverage, and the slab's size wasn't varied for this case."], "reacting_bonds": {"site_and_mechanism": "at an OH bonded to one Al and one Si, with that group's own hydrogen", "bonds_to_form": ["H74–C85"], "bonds_to_break": ["O73–H74", "Al84–C85"]}, "outcome": "Two saddles were found on the path.", "values": [{"quantity": "barrier", "definition": "The energy of saddle 1 less that of the surface before the step. It's the path's largest rise from a minimum to a later saddle.", "eV": {"r²SCAN+rVV10": 0.79, "CCSD(T) on a cluster": 1.0, "HSE06-D3(BJ)": 0.86, "rev-vdW-DF2": 0.79, "RPBE": 0.74, "ωB97M-V on a cluster": 0.98}, "agreement": "The slab's 3 methods with dispersion span 0.07 eV, or 9% of r²SCAN+rVV10's value.", "zero_point_term_to_add_eV": {"r²SCAN+rVV10": -0.11}}, {"quantity": "reverse barrier", "definition": "The energy of saddle 1 less that of intermediate 2. It's the largest such rise on the way back from the path's end. In CCSD(T) on a cluster, rev-vdW-DF2 and RPBE, another of the path's saddles or minima gives a larger value, which is the one given.", "eV": {"r²SCAN+rVV10": 1.31, "CCSD(T) on a cluster": 1.51, "HSE06-D3(BJ)": 1.28, "rev-vdW-DF2": 1.26, "RPBE": 1.49, "ωB97M-V on a cluster": 1.44}, "agreement": "The slab's 3 methods with dispersion span 0.05 eV, or 4% of r²SCAN+rVV10's value.", "zero_point_term_to_add_eV": {"r²SCAN+rVV10": -0.11}}, {"quantity": "reaction energy", "definition": "The energy of the products apart less that of the surface before the step. It's negative where the step releases energy. The surface after was relaxed from this path's end, and may not be in its lowest form.", "eV": {"r²SCAN+rVV10": -0.33, "CCSD(T) on a cluster": -0.37, "HSE06-D3(BJ)": -0.26, "rev-vdW-DF2": -0.35, "RPBE": -0.86, "ωB97M-V on a cluster": -0.3}, "agreement": "The slab's 3 methods with dispersion agree on the sign, and span 0.09 eV, or 27% of r²SCAN+rVV10's value. RPBE, without dispersion, has the same sign as r²SCAN+rVV10.", "zero_point_term_to_add_eV": {"r²SCAN+rVV10": -0.03}}, {"quantity": "reaction energy before anything leaves", "definition": "The energy of the path's end less that of the surface before the step.", "eV": {"r²SCAN+rVV10": -0.47, "CCSD(T) on a cluster": -0.51, "HSE06-D3(BJ)": -0.41, "rev-vdW-DF2": -0.47, "RPBE": -0.75, "ωB97M-V on a cluster": -0.44}, "agreement": "The slab's 3 methods with dispersion agree on the sign, and span 0.06 eV, or 13% of r²SCAN+rVV10's value. RPBE, without dispersion, has the same sign as r²SCAN+rVV10.", "zero_point_term_to_add_eV": {"r²SCAN+rVV10": 0.0}}, {"quantity": "desorption energy of what leaves", "definition": "The energy of the products apart less that of the path's end. It includes the surface's relaxation afterwards, and no barrier to it was searched for.", "eV": {"r²SCAN+rVV10": 0.14, "CCSD(T) on a cluster": 0.14, "HSE06-D3(BJ)": 0.15, "rev-vdW-DF2": 0.12, "RPBE": -0.12, "ωB97M-V on a cluster": 0.14}, "agreement": "The slab's 3 methods with dispersion agree on the sign, and span 0.03 eV, or 21% of r²SCAN+rVV10's value. RPBE, without dispersion, has the opposite sign to r²SCAN+rVV10.", "zero_point_term_to_add_eV": {"r²SCAN+rVV10": -0.02}}], "rate_constants": {"about": "log₁₀ of rates in s⁻¹ over one saddle at one site, by harmonic transition-state theory. Each takes its method's energies, and r²SCAN+rVV10's quantum vibrations of the atoms that the zero-point terms cover, with those under 50 cm⁻¹ raised to that. The spread is that of the methods with dispersion. It isn't the whole error, since tunnelling, other paths, anharmonic motion and the other atoms' entropy are left out. None is given where a barrier is too low for the theory, or from a molecule that the method binds by under 3kT. They haven't been checked against measurements, and aren't rates of growth or etching.", "tables": [{"of": "From the surface before the step over saddle 1.", "rates": [{"celsius": 100, "log10_per_second": {"r²SCAN+rVV10": 3.4, "CCSD(T) on a cluster": 0.6, "HSE06-D3(BJ)": 2.5, "rev-vdW-DF2": 3.5, "RPBE": 4.1, "ωB97M-V on a cluster": 0.9}, "spread_in_decades": 2.9}, {"celsius": 200, "log10_per_second": {"r²SCAN+rVV10": 5.4, "CCSD(T) on a cluster": 3.2, "HSE06-D3(BJ)": 4.7, "rev-vdW-DF2": 5.4, "RPBE": 5.9, "ωB97M-V on a cluster": 3.4}, "spread_in_decades": 2.2}, {"celsius": 300, "log10_per_second": {"r²SCAN+rVV10": 6.7, "CCSD(T) on a cluster": 4.8, "HSE06-D3(BJ)": 6.1, "rev-vdW-DF2": 6.7, "RPBE": 7.1, "ωB97M-V on a cluster": 5.0}, "spread_in_decades": 1.9}, {"celsius": 400, "log10_per_second": {"r²SCAN+rVV10": 7.6, "CCSD(T) on a cluster": 6.0, "HSE06-D3(BJ)": 7.1, "rev-vdW-DF2": 7.6, "RPBE": 7.9, "ωB97M-V on a cluster": 6.2}, "spread_in_decades": 1.6}]}, {"of": "Backwards from intermediate 2 over saddle 1. The molecule can desorb instead, so this doesn't rank gases by how readily they react. In RPBE another saddle or minimum gives a larger rise, so there the step is probably slower.", "rates": [{"celsius": 100, "log10_per_second": {"r²SCAN+rVV10": -4.8, "CCSD(T) on a cluster": null, "HSE06-D3(BJ)": -4.4, "rev-vdW-DF2": null, "RPBE": null, "ωB97M-V on a cluster": -6.6}}, {"celsius": 200, "log10_per_second": {"r²SCAN+rVV10": -1.4, "CCSD(T) on a cluster": null, "HSE06-D3(BJ)": -1.1, "rev-vdW-DF2": null, "RPBE": null, "ωB97M-V on a cluster": -2.8}}, {"celsius": 300, "log10_per_second": {"r²SCAN+rVV10": 0.8, "CCSD(T) on a cluster": null, "HSE06-D3(BJ)": null, "rev-vdW-DF2": null, "RPBE": null, "ωB97M-V on a cluster": null}}]}]}, "notes": ["Where two minima follow each other on the path, the saddle between them wasn't located. They can differ in conformation or in bonding.", "A separate search over sites and conformers found no product of this equation alone that lies more than 0.05 eV below this path's.", "HSE06-D3(BJ)'s exact exchange is on VASP's coarser grid (PRECFOCK = Fast). "], "states": {"about": "All of these are r²SCAN+rVV10's, unless a key names another method. An atom's number is its place in the cell, and a bonded neighbour is any atom within about 1.3 times the sum of the covalent radii, which at a saddle can be a mere contact. Energies count from the surface before the step, with any arriving gas far away. An imaginary wavenumber is from DFT's curvature along a direction that the optimiser's model gave, so its size is roughly a lower limit. Stiff vibrations are the harmonic ones above 1300 cm⁻¹, of the atoms around the reacting bonds alone. A slab's gap and edges are those of the whole thin slab at its k-points, surface states and underside included, so they aren't the material's own. Those points omit Γ, so they can overstate even the slab's gap, and serve only to compare states. Where a molecule has no bound empty level, its LUMO is a state of its box. The dipole is the whole cell's, and is positive where its positive end is on top. Bader's charges are left out where their basins were doubtful, and on a slab with covalent bonds between like atoms, where their signs can mislead. Hirshfeld's are on another scale, and are usually several times smaller. ", "in_order": [{"state": "the surface before the step", "is": "a minimum", "energy_eV": 0.0, "lengths_Å": {"H74–C85": 3.43, "O73–H74": 0.97, "Al84–C85": 1.94}, "stiff_vibrations_per_cm": [1433, 1436, 3005, 3081, 3087, 3683], "bonded_neighbours_Å": {"O73": "H74 0.97, Si49 1.74, Al84 2.00", "H74": "O73 0.97", "Al84": "O92 1.72, O83 1.75, O73 2.00, C85 1.94", "C85": "H87 1.09, H88 1.10, H86 1.10, Al84 1.94"}, "hirshfeld_charges_e": {"O73": -0.2, "H74": 0.19, "Al84": 0.51, "C85": -0.28}, "gap_eV": {"r²SCAN+rVV10": 1.53, "HSE06-D3(BJ)": 1.98}, "band_edges_from_the_vacuum_eV": {"r²SCAN+rVV10": {"highest_filled": -5.44, "lowest_empty": -3.9}, "HSE06-D3(BJ)": {"highest_filled": -5.75, "lowest_empty": -3.77}}, "dipole_e_Å": -0.12}, {"state": "the path's start", "is": "a minimum", "energy_eV": 0.0, "lengths_Å": {"H74–C85": 3.43, "O73–H74": 0.97, "Al84–C85": 1.94}}, {"state": "saddle 1", "is": "a saddle", "energy_eV": 0.79, "lengths_Å": {"H74–C85": 1.51, "O73–H74": 1.19, "Al84–C85": 2.06}, "angles_deg": {"O73–H74–C85": 151, "Al84–C85–H74": 58}, "imaginary_wavenumber_per_cm": 1221, "stiff_vibrations_per_cm": [1432, 1442, 1876, 2987, 3067, 3117], "bonded_neighbours_Å": {"O73": "H74 1.19, Si49 1.69, Al84 1.86", "H74": "O73 1.19, Al84 1.79", "Al84": "O92 1.69, O83 1.73, O73 1.86, H74 1.79, C85 2.06", "C85": "H87 1.09, H88 1.10, H86 1.10, Al84 2.06"}, "hirshfeld_charges_e": {"O73": -0.27, "H74": 0.1, "Al84": 0.54, "C85": -0.21}, "gap_eV": {"r²SCAN+rVV10": 1.54, "HSE06-D3(BJ)": 1.98}, "dipole_e_Å": 0.04}, {"state": "intermediate 1", "is": "a minimum", "energy_eV": -0.48, "lengths_Å": {"H74–C85": 1.1, "O73–H74": 2.33, "Al84–C85": 2.44}}, {"state": "intermediate 2", "is": "a minimum", "energy_eV": -0.52, "lengths_Å": {"H74–C85": 1.09, "O73–H74": 2.79, "Al84–C85": 2.51}, "stiff_vibrations_per_cm": [1313, 1320, 1541, 1551, 2986, 3109, 3122, 3134], "bonded_neighbours_Å": {"O73": "Si49 1.64, Al84 1.71", "H74": "C85 1.09", "Al84": "O92 1.68, O73 1.71, O83 1.72, C85 2.51", "C85": "H88 1.09, H87 1.09, H74 1.09, H86 1.10, Al84 2.51"}, "hirshfeld_charges_e": {"O73": -0.37, "H74": 0.05, "Al84": 0.6, "C85": -0.14}, "gap_eV": {"r²SCAN+rVV10": 1.53, "HSE06-D3(BJ)": 1.97}, "dipole_e_Å": 0.32}, {"state": "saddle 2", "is": "a saddle", "energy_eV": -0.39, "lengths_Å": {"H74–C85": 1.09, "O73–H74": 3.75, "Al84–C85": 3.81}, "angles_deg": {"O73–H74–C85": 121, "Al84–C85–H74": 50}, "bonded_neighbours_Å": {"O73": "Si49 1.65, Al84 1.70", "H74": "C85 1.09", "Al84": "O92 1.67, O73 1.70, O83 1.71", "C85": "H88 1.09, H86 1.09, H87 1.09, H74 1.09"}, "hirshfeld_charges_e": {"O73": -0.37, "H74": 0.03, "Al84": 0.67, "C85": -0.16}, "gap_eV": {"r²SCAN+rVV10": 1.53, "HSE06-D3(BJ)": 1.97}, "dipole_e_Å": 0.29}, {"state": "intermediate 3", "is": "a minimum", "energy_eV": -0.48, "lengths_Å": {"H74–C85": 1.09, "O73–H74": 6.1, "Al84–C85": 5.7}}, {"state": "the path's end", "is": "a minimum", "energy_eV": -0.47, "lengths_Å": {"H74–C85": 1.09, "O73–H74": 6.01, "Al84–C85": 5.64}, "bonded_neighbours_Å": {"O73": "Si49 1.65, Al84 1.70", "H74": "C85 1.09", "Al84": "O92 1.67, O73 1.70, O83 1.71", "C85": "H87 1.09, H74 1.09, H86 1.09, H88 1.09"}, "hirshfeld_charges_e": {"O73": -0.37, "H74": 0.03, "Al84": 0.67, "C85": -0.17}, "gap_eV": {"r²SCAN+rVV10": 1.53, "HSE06-D3(BJ)": 1.97}, "dipole_e_Å": 0.27}, {"state": "the surface after the step", "is": "a minimum", "bonded_neighbours_Å": {"O73": "Si49 1.65, Al84 1.70", "Al84": "O92 1.67, O73 1.70, O83 1.71"}, "hirshfeld_charges_e": {"O73": -0.37, "Al84": 0.67}, "gap_eV": {"r²SCAN+rVV10": 1.53, "HSE06-D3(BJ)": 1.97}, "band_edges_from_the_vacuum_eV": {"r²SCAN+rVV10": {"highest_filled": -4.83, "lowest_empty": -3.3}, "HSE06-D3(BJ)": {"highest_filled": -5.14, "lowest_empty": -3.17}}, "dipole_e_Å": 0.27}, {"state": "the leaving gas", "is": "a molecule of CH₄", "lengths_Å": {"H74–C85": 1.09}, "bonded_neighbours_Å": {"H74": "C85 1.09", "C85": "H87 1.09, H74 1.09, H86 1.09, H88 1.09"}, "hirshfeld_charges_e": {"H74": 0.04, "C85": -0.16}, "homo_lumo_gap_eV": {"r²SCAN+rVV10": 9.67, "HSE06-D3(BJ)": 10.15}}]}, "structures": {"about": "Positions in Å of the reacting groups and the atoms that hold them, with the vacuum along +z. The slab is periodic in its plane, so two bonded atoms may be printed a cell apart. The minima and saddles are r²SCAN+rVV10's.", "the path's start": "Si49 3.18 4.84 14.86; O73 2.52 5.01 16.46; H74 3.17 5.19 17.15; O83 0.39 2.89 16.46; Al84 1.05 4.15 17.48; C85 -0.15 5.62 17.91; H86 -1.00 5.28 18.51; H87 -0.56 6.08 17.01; H88 0.35 6.40 18.48; O92 2.08 3.58 18.73", "saddle 1": "Si49 3.17 4.85 14.91; O73 2.57 4.96 16.49; H74 1.69 5.61 16.95; O83 0.43 2.87 16.48; Al84 1.38 3.92 17.47; C85 0.46 5.72 17.81; H86 0.16 5.37 18.81; H87 -0.44 5.83 17.20; H88 0.85 6.72 18.02; O92 2.06 3.25 18.86", "saddle 2": "Si49 3.15 4.85 14.97; O73 2.51 4.96 16.49; H74 -0.79 6.28 17.66; O83 0.44 2.87 16.46; Al84 1.42 3.96 17.33; C85 -0.92 6.65 18.68; H86 -0.08 6.32 19.30; H87 -1.86 6.26 19.08; H88 -0.96 7.73 18.65; O92 1.41 3.97 19.00", "the path's end": "Si49 3.14 4.86 14.95; O73 2.47 5.02 16.45; H74 -2.47 8.21 17.69; O83 0.40 2.91 16.44; Al84 1.19 4.21 17.22; C85 -2.69 8.01 18.74; H86 -1.77 7.72 19.25; H87 -3.42 7.20 18.80; H88 -3.10 8.90 19.20; O92 0.75 4.66 18.77"}, "run_times": ["search for the lowest product with the learned potential PET-MAD and D3(BJ), 2 runs (99 to 104 atoms): 432 to 620 s each on 16 vCPUs (AMD EPYC).", "first guesses at the step's saddles with the learned potential PET-MAD and D3(BJ), 2 runs (99 to 104 atoms): 349 to 370 s each on 16 vCPUs (AMD EPYC).", "relaxations with a learned potential, and not DFT, 2 runs (94 to 99 atoms): 24 to 66 s each on one shared H100.", "checks of the proposed structures with the learned potential PET-MAD and D3(BJ), 3 runs (99 to 104 atoms): 55 to 173 s each on 8 vCPUs (AMD EPYC).", "search for the step's paths with the learned potential PET-MAD and D3(BJ) (99 atoms): 2,529 s on 16 vCPUs (AMD EPYC).", "searches for saddles and their ends with a learned potential, and not DFT, 3 runs (99 atoms): 8 to 207 s each on one shared H100.", "single points of a molecule or a capped cluster in HSE06-D3(BJ), ωB97M-V, r²SCAN+rVV10, in a triple-zeta basis, in PySCF, 7 runs (5 to 15 atoms): 13 to 84 s each on 8 vCPUs (Intel Xeon).", "CCSD(T) of a molecule or a capped cluster in a triple-zeta basis, with MP2 in a quadruple-zeta one, in PySCF, 7 runs (5 to 15 atoms): 9 to 157 s each on 8 vCPUs (Intel Xeon)."]}